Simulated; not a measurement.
{"material": "amorphous Y₂O₃ on monolayer MoSe₂", "family": "amorphous insulators on monolayer channels", "design": {"channel": "MoSe2", "host": "Y", "guest": null, "share": 0.4, "nitrogen": 0}, "what": "one periodic stack of partly crystallised Y₂O₃ and monolayer MoSe₂, with two interfaces", "formula": "Mo12Y46H8O73Se24", "method": "A stack is periodic, with one perfect trigonal prismatic sheet of 12 formula units between the two faces of a film of the insulator. The film was melted and quenched alone by the learned potential PET-MAD, with every mass set to 25 u, and four hydrogens on each face, which extra anions balance (two H₂O in an oxide). Restraints kept it within 21 Å, the anions apart, and each hydrogen on an anion near its face. That potential, with D3's dispersion, laid the sheet on the film and set the stack's height. Then r²SCAN+rVV10 relaxed its atoms for up to about eight steps at Γ, and r²SCAN at one other k-point lined up the sheet and the film's middle by the potentials at their atoms. The insulator's edges are medians over 6 cells of the glass alone, which PET-MAD quenched and r²SCAN relaxed. They are from PBE0 with 1/ε∞ of exact exchange, in one snapshot of PET-MAD's zero-point and 300 K vibrations. The sheet is cut from the 2H crystal, as r²SCAN+rVV10 relaxes that. Its edges are the free sheet's in HSE06, each moved as spin–orbit coupling moves r²SCAN's. The code is our DFT code, but for the crystal, the spin–orbit shifts and the glass's ε∞, which are VASP's.", "check_against_measurements": {"summary": "This method failed its check, against 20 barriers for holes by photoemission on MoS₂ and WS₂ of one or more layers. A change of insulator was 1.31 eV off (root mean square), where 0.5 was allowed and predicting no change gives 1.28. The values were 1.0 eV off, and the worst, one each of TiO₂ and ZnO, 2.5 eV. Three changes of channel on silica were 0.95 eV off, against 0.57. Six conduction edges by internal photoemission were from 0.4 eV too low to 1.4 eV too high. These figures are from before hydrogen was tethered to the anions in the melt. The channel's gap, which the barrier for electrons subtracts, is unchecked, as are the density, the permittivity and the bonds.", "properties": {}}, "caveats": ["The barriers rest on the dipoles of the film's faces, which the potential and the assumed amount of hydrogen set, and the standard errors leave that out. The potential feels no long-range field, and nothing keeps a film unpolarised. So a stack's barriers are for the film's middle, between faces whose own can differ by 2 eV. An insulator that is grown on a sheet may meet it quite differently, and its screening of the sheet's gap isn't included.", "A stack has a gap if r²SCAN gives it over 0.3 eV at its one k-point. The others are averaged in, and the mean is unsound if they are the majority.", "By our own rule, a cell is partly crystallised if its cations' strongest Bragg peak is over half a perfect crystal's. Glassy ones have 0.15 to 0.4 of it, and some lie between.", "The hybrid's gaps of these glasses can miss those of real films by about 2 eV either way. Silica's is 9.9 eV against a measured 8.9 (Afanas'ev and Stesmans, 2000).", "The quick quench leaves defects in some films, such as molecules of water, or silicon with under four anions."], "this_stack": {"electron_barrier_ev": 3.047, "hole_barrier_ev": 0.62, "r2scan_gap_at_one_k_point_ev": 1.148}, "mean_of_all_stacks": {"electron_barrier_ev": 2.875, "hole_barrier_ev": 0.791, "percent_with_a_gap": 100.0}, "partly_crystallised": true, "strongest_bragg_peak_of_the_cations": 0.681, "closest_pair_across_without_hydrogen": {"atoms": "Se–O", "angstrom": 3.14}, "hydrogens_on_no_anion": 0, "oxygens_with_two_or_more_hydrogens": 0, "quench_ps": 14.7, "structure_from_learned_potential": {"lattice_angstrom": [[11.46, 0.0, 0.0], [-5.73, 9.924, 0.0], [0.0, 0.0, 23.176]], "sites_fractional": [["Mo", 0.1502, 0.6731, 0.0665], ["Se", 0.8191, 0.3417, 0.9942], ["Se", 0.8151, 0.3371, 0.1367], ["Mo", 0.3165, 0.0048, 0.0663], ["Se", 0.9831, 0.674, 0.9959], ["Se", 0.9836, 0.6712, 0.1389], ["Mo", 0.1507, 0.1746, 0.0687], ["Se", 0.8154, 0.838, 0.9978], ["Se", 0.8136, 0.8389, 0.139], ["Mo", 0.3163, 0.5063, 0.067], ["Se", 0.9867, 0.1729, 0.9955], ["Se", 0.9834, 0.1739, 0.1393], ["Mo", 0.4845, 0.8398, 0.065], ["Se", 0.1492, 0.5062, 0.9956], ["Se", 0.1493, 0.5061, 0.1378], ["Mo", 0.4833, 0.3404, 0.0667], ["Se", 0.1467, 0.0055, 0.9986], ["Se", 0.153, 0.0073, 0.1391], ["Mo", 0.6481, 0.6708, 0.0677], ["Se", 0.3158, 0.3385, 0.9959], ["Se", 0.3188, 0.3425, 0.1394], ["Mo", 0.8198, 0.008, 0.0668], ["Se", 0.4833, 0.6712, 0.9947], ["Se", 0.4821, 0.6742, 0.1381], ["Mo", 0.6508, 0.1731, 0.0646], ["Se", 0.3163, 0.8392, 0.9938], ["Se", 0.3193, 0.8395, 0.1368], ["Mo", 0.8165, 0.5061, 0.0669], ["Se", 0.4808, 0.1725, 0.9947], ["Se", 0.4843, 0.1723, 0.1363], ["Mo", 0.9822, 0.8383, 0.069], ["Se", 0.6502, 0.5062, 0.9954], ["Se", 0.6495, 0.5048, 0.1389], ["Mo", 0.9837, 0.3385, 0.0664], ["Se", 0.6532, 0.0065, 0.9938], ["Se", 0.6523, 0.0086, 0.1351], ["Y", 0.7314, 0.089, 0.8111], ["Y", 0.3529, 0.6926, 0.8127], ["Y", 0.0033, 0.6727, 0.5699], ["O", 0.6567, 0.4601, 0.4694], ["Y", 0.7353, 0.7243, 0.8066], ["O", 0.8947, 0.4746, 0.6263], ["O", 0.3593, 0.0447, 0.6621], ["Y", 0.4959, 0.2455, 0.4263], ["Y", 0.8416, 0.9415, 0.7032], ["O", 0.9835, 0.8824, 0.7642], ["O", 0.992, 0.8177, 0.6314], ["Y", 0.7372, 0.7532, 0.3106], ["O", 0.9307, 0.1751, 0.8578], ["O", 0.0666, 0.0746, 0.6801], ["O", 0.7893, 0.6108, 0.2787], ["O", 0.916, 0.819, 0.874], ["O", 0.3732, 0.7389, 0.7179], ["Y", 0.8581, 0.6297, 0.44], ["Y", 0.708, 0.4027, 0.3126], ["O", 0.5999, 0.1921, 0.5005], ["Y", 0.7042, 0.7504, 0.5643], ["O", 0.1604, 0.2671, 0.3313], ["O", 0.9105, 0.8622, 0.509], ["O", 0.2297, 0.4861, 0.7553], ["O", 0.4007, 0.3812, 0.7116], ["Y", 0.6962, 0.3718, 0.8057], ["O", 0.4789, 0.2977, 0.8284], ["O", 0.3445, 0.7469, 0.4694], ["O", 0.0756, 0.7376, 0.4791], ["O", 0.5286, 0.4039, 0.3544], ["Y", 0.1598, 0.5865, 0.6878], ["Y", 0.1218, 0.9502, 0.4709], ["Y", 0.0071, 0.6937, 0.3006], ["Y", 0.4127, 0.0849, 0.5647], ["Y", 0.4961, 0.2632, 0.6842], ["O", 0.5248, 0.6586, 0.3], ["Y", 0.5223, 0.5429, 0.4345], ["O", 0.715, 0.7153, 0.7103], ["O", 0.6417, 0.1896, 0.8712], ["O", 0.4789, 0.3076, 0.5915], ["O", 0.953, 0.4898, 0.2618], ["Y", 0.1395, 0.5838, 0.451], ["O", 0.362, 0.3205, 0.4681], ["O", 0.8875, 0.5331, 0.3704], ["Y", 0.261, 0.8794, 0.3778], ["Y", 0.3816, 0.6981, 0.5594], ["O", 0.4689, 0.921, 0.3654], ["O", 0.9119, 0.4794, 0.5058], ["O", 0.1946, 0.9966, 0.8633], ["O", 0.5599, 0.16, 0.7573], ["Y", 0.0657, 0.412, 0.3181], ["O", 0.2006, 0.0219, 0.5551], ["Y", 0.3504, 0.3899, 0.5578], ["O", 0.5013, 0.5943, 0.5253], ["Y", 0.0538, 0.7494, 0.8122], ["Y", 0.0289, 0.032, 0.5863], ["Y", 0.3712, 0.4354, 0.306], ["Y", 0.5182, 0.951, 0.4623], ["O", 0.51, 0.6217, 0.7984], ["O", 0.276, 0.922, 0.7693], ["Y", 0.3686, 0.7202, 0.3042], ["O", 0.6723, 0.2514, 0.3819], ["O", 0.0535, 0.0835, 0.4304], ["O", 0.8207, 0.9534, 0.6106], ["Y", 0.842, 0.6209, 0.6861], ["O", 0.8768, 0.224, 0.285], ["Y", 0.0393, 0.3841, 0.5743], ["O", 0.5007, 0.9219, 0.8154], ["O", 0.6589, 0.8891, 0.5071], ["Y", 0.4729, 0.9615, 0.7133], ["O", 0.1363, 0.6169, 0.8312], ["O", 0.7638, 0.5985, 0.5889], ["O", 0.8607, 0.2072, 0.5412], ["Y", 0.8138, 0.2777, 0.4534], ["Y", 0.7007, 0.3903, 0.5598], ["O", 0.2952, 0.0745, 0.3326], ["Y", 0.6789, 0.0806, 0.3293], ["O", 0.0437, 0.8436, 0.377], ["O", 0.8547, 0.3174, 0.7826], ["Y", 0.1768, 0.3112, 0.4304], ["O", 0.5564, 0.7668, 0.6229], ["Y", 0.1452, 0.9284, 0.697], ["O", 0.3111, 0.5097, 0.6313], ["O", 0.839, 0.9634, 0.3406], ["O", 0.7316, 0.0688, 0.4209], ["Y", 0.8212, 0.9415, 0.4377], ["O", 0.1403, 0.2529, 0.5894], ["O", 0.0191, 0.3669, 0.4117], ["Y", 0.4788, 0.6208, 0.6938], ["Y", 0.3654, 0.3935, 0.8062], ["O", 0.25, 0.518, 0.2684], ["O", 0.9879, 0.8809, 0.2651], ["Y", 0.396, 0.0405, 0.2614], ["O", 0.7215, 0.0555, 0.7066], ["O", 0.4675, 0.9295, 0.5633], ["O", 0.3482, 0.0228, 0.4542], ["O", 0.3357, 0.5009, 0.3878], ["O", 0.6991, 0.4104, 0.7114], ["O", 0.8231, 0.593, 0.8013], ["O", 0.0232, 0.3555, 0.673], ["O", 0.169, 0.6372, 0.5937], ["O", 0.6355, 0.1957, 0.6244], ["O", 0.1997, 0.4562, 0.5073], ["O", 0.1521, 0.2341, 0.789], ["O", 0.7252, 0.7168, 0.4076], ["Y", 0.0123, 0.0416, 0.833], ["O", 0.2718, 0.4777, 0.8709], ["Y", 0.0615, 0.3792, 0.8211], ["O", 0.2451, 0.8307, 0.2803], ["Y", 0.6889, 0.0325, 0.5847], ["O", 0.5259, 0.9213, 0.2587], ["Y", 0.8046, 0.2903, 0.6873], ["Y", 0.178, 0.3005, 0.6889], ["O", 0.1724, 0.6477, 0.3599], ["O", 0.5997, 0.1972, 0.2717], ["O", 0.7951, 0.9381, 0.7989], ["O", 0.0541, 0.6923, 0.7181], ["Y", 0.4153, 0.071, 0.8323], ["Y", 0.0687, 0.0437, 0.3341], ["H", 0.9802, 0.8888, 0.2243], ["H", 0.5616, 0.9203, 0.2213], ["H", 0.849, 0.2545, 0.2517], ["H", 0.9587, 0.4814, 0.2209], ["H", 0.6634, 0.2036, 0.9116], ["H", 0.2792, 0.4787, 0.9122], ["H", 0.9032, 0.7958, 0.9142], ["H", 0.1802, 0.9881, 0.9045]]}, "structure_after_r2scan": {"lattice_angstrom": [[11.46, 0.0, 0.0], [-5.73, 9.924, 0.0], [0.0, 0.0, 23.176]], "sites_fractional": [["Mo", 0.1412, 0.6896, 0.0713], ["Se", 0.8083, 0.3579, 0.9992], ["Se", 0.8038, 0.3526, 0.1421], ["Mo", 0.3076, 0.0222, 0.0708], ["Se", 0.9736, 0.6893, 0.0008], ["Se", 0.9744, 0.6874, 0.1442], ["Mo", 0.1402, 0.1906, 0.0725], ["Se", 0.8064, 0.8549, 0.0011], ["Se", 0.8043, 0.8561, 0.1441], ["Mo", 0.3072, 0.5229, 0.0716], ["Se", 0.9758, 0.1903, 0.9991], ["Se", 0.9741, 0.1903, 0.1441], ["Mo", 0.4747, 0.8559, 0.0701], ["Se", 0.1404, 0.5227, 0.9996], ["Se", 0.1411, 0.5227, 0.143], ["Mo", 0.474, 0.3556, 0.0715], ["Se", 0.1367, 0.0211, 0.0023], ["Se", 0.1431, 0.0243, 0.1435], ["Mo", 0.6389, 0.688, 0.0722], ["Se", 0.3069, 0.3549, 0.0005], ["Se", 0.3085, 0.3574, 0.1441], ["Mo", 0.8097, 0.0247, 0.0711], ["Se", 0.4739, 0.688, 0.9992], ["Se", 0.4724, 0.6897, 0.1434], ["Mo", 0.6392, 0.1893, 0.0697], ["Se", 0.3071, 0.8557, 0.9986], ["Se", 0.3096, 0.8566, 0.1426], ["Mo", 0.8066, 0.5226, 0.072], ["Se", 0.4717, 0.1891, 0.9986], ["Se", 0.4737, 0.1879, 0.1429], ["Mo", 0.9723, 0.8542, 0.0734], ["Se", 0.6405, 0.5228, 0.9999], ["Se", 0.6399, 0.5217, 0.1443], ["Mo", 0.9739, 0.3554, 0.0711], ["Se", 0.6427, 0.0226, 0.9985], ["Se", 0.6423, 0.0257, 0.1407], ["Y", 0.731, 0.0836, 0.8084], ["Y", 0.3523, 0.6874, 0.809], ["Y", 0.0065, 0.6713, 0.5674], ["O", 0.6621, 0.4539, 0.4673], ["Y", 0.7366, 0.7209, 0.8045], ["O", 0.8986, 0.4701, 0.6226], ["O", 0.3604, 0.0351, 0.6625], ["Y", 0.49, 0.2299, 0.422], ["Y", 0.8429, 0.9334, 0.7011], ["O", 0.9774, 0.8723, 0.7616], ["O", 0.9872, 0.8098, 0.6308], ["Y", 0.7393, 0.747, 0.3099], ["O", 0.9324, 0.1704, 0.8567], ["O", 0.0684, 0.0687, 0.6782], ["O", 0.7945, 0.6076, 0.276], ["O", 0.9258, 0.8195, 0.8722], ["O", 0.3725, 0.7371, 0.7147], ["Y", 0.8622, 0.6282, 0.4401], ["Y", 0.7156, 0.3994, 0.312], ["O", 0.6012, 0.1843, 0.4976], ["Y", 0.7053, 0.7427, 0.5629], ["O", 0.1632, 0.2601, 0.3301], ["O", 0.91, 0.846, 0.5065], ["O", 0.2389, 0.4863, 0.7514], ["O", 0.4015, 0.3771, 0.7081], ["Y", 0.6986, 0.3665, 0.8022], ["O", 0.4848, 0.2976, 0.8213], ["O", 0.3455, 0.7504, 0.4598], ["O", 0.0846, 0.7358, 0.4754], ["O", 0.5311, 0.395, 0.352], ["Y", 0.1634, 0.5829, 0.6832], ["Y", 0.1254, 0.9484, 0.4711], ["Y", 0.015, 0.6922, 0.3015], ["Y", 0.4124, 0.0767, 0.5632], ["Y", 0.4964, 0.2563, 0.6826], ["O", 0.5272, 0.6474, 0.2988], ["Y", 0.5275, 0.5329, 0.4329], ["O", 0.7126, 0.7079, 0.7082], ["O", 0.6407, 0.184, 0.8697], ["O", 0.4792, 0.2994, 0.5893], ["O", 0.958, 0.487, 0.2626], ["Y", 0.1356, 0.5712, 0.4504], ["O", 0.364, 0.3124, 0.4661], ["O", 0.8921, 0.5323, 0.3699], ["Y", 0.2597, 0.8563, 0.3885], ["Y", 0.385, 0.6931, 0.5549], ["O", 0.4735, 0.9456, 0.3621], ["O", 0.9195, 0.4776, 0.5031], ["O", 0.2177, 0.0578, 0.8671], ["O", 0.562, 0.1536, 0.7549], ["Y", 0.0697, 0.4053, 0.3166], ["O", 0.1969, 0.0056, 0.5574], ["Y", 0.3531, 0.3844, 0.5561], ["O", 0.5031, 0.5878, 0.5225], ["Y", 0.0484, 0.7339, 0.8076], ["Y", 0.0302, 0.0272, 0.5854], ["Y", 0.3751, 0.426, 0.3053], ["Y", 0.5269, 0.9544, 0.462], ["O", 0.5101, 0.6182, 0.7965], ["O", 0.2574, 0.9148, 0.7754], ["Y", 0.3689, 0.7063, 0.3062], ["O", 0.6759, 0.2444, 0.3794], ["O", 0.0536, 0.0777, 0.4306], ["O", 0.8219, 0.945, 0.6083], ["Y", 0.8404, 0.6149, 0.6828], ["O", 0.8852, 0.2215, 0.2796], ["Y", 0.0403, 0.3802, 0.5722], ["O", 0.4991, 0.9174, 0.8111], ["O", 0.6605, 0.8819, 0.5056], ["Y", 0.4833, 0.9587, 0.7095], ["O", 0.1335, 0.6056, 0.8283], ["O", 0.7635, 0.59, 0.5867], ["O", 0.8589, 0.2043, 0.5415], ["Y", 0.8141, 0.2746, 0.4519], ["Y", 0.7011, 0.383, 0.5577], ["O", 0.3068, 0.0784, 0.3443], ["Y", 0.7018, 0.0748, 0.3292], ["O", 0.0498, 0.8402, 0.3774], ["O", 0.8541, 0.3079, 0.779], ["Y", 0.1799, 0.3059, 0.4292], ["O", 0.5557, 0.7613, 0.6202], ["Y", 0.145, 0.9208, 0.6957], ["O", 0.3111, 0.5063, 0.6276], ["O", 0.8383, 0.9599, 0.3394], ["O", 0.7372, 0.0641, 0.4212], ["Y", 0.8225, 0.9327, 0.4374], ["O", 0.1422, 0.2478, 0.586], ["O", 0.0198, 0.3585, 0.4098], ["Y", 0.4775, 0.6158, 0.6915], ["Y", 0.3657, 0.3893, 0.803], ["O", 0.2544, 0.512, 0.2658], ["O", 0.994, 0.8782, 0.2663], ["Y", 0.4174, 0.0318, 0.2815], ["O", 0.7205, 0.0479, 0.7016], ["O", 0.4702, 0.9227, 0.5606], ["O", 0.349, 0.0145, 0.4598], ["O", 0.3395, 0.4952, 0.3857], ["O", 0.7013, 0.403, 0.708], ["O", 0.8213, 0.5867, 0.7985], ["O", 0.0264, 0.3524, 0.6707], ["O", 0.1726, 0.6353, 0.5891], ["O", 0.6333, 0.1866, 0.6226], ["O", 0.2047, 0.4541, 0.5049], ["O", 0.1485, 0.2333, 0.7834], ["O", 0.7279, 0.7107, 0.4055], ["Y", 0.017, 0.0415, 0.8293], ["O", 0.2693, 0.4695, 0.8685], ["Y", 0.0621, 0.3725, 0.8157], ["O", 0.2488, 0.8242, 0.2839], ["Y", 0.6898, 0.0246, 0.5849], ["O", 0.5422, 0.9068, 0.2647], ["Y", 0.8074, 0.2857, 0.6837], ["Y", 0.1798, 0.2956, 0.6858], ["O", 0.1726, 0.6331, 0.3588], ["O", 0.6215, 0.1972, 0.2665], ["O", 0.7949, 0.934, 0.7962], ["O", 0.0546, 0.6847, 0.7146], ["Y", 0.4146, 0.0709, 0.8288], ["Y", 0.0771, 0.0381, 0.3355], ["H", 0.9777, 0.8814, 0.2259], ["H", 0.5776, 0.9044, 0.2273], ["H", 0.8368, 0.2499, 0.2542], ["H", 0.9612, 0.4764, 0.2217], ["H", 0.6704, 0.2002, 0.9091], ["H", 0.2743, 0.4683, 0.9098], ["H", 0.9179, 0.8003, 0.9129], ["H", 0.2079, 0.0493, 0.9084]]}, "definitions": "The barrier for holes is the channel's valence edge less the insulator's, and that for electrons is the insulator's conduction edge less the channel's. By our own rule, the glass's valence edge passes over one filled level for every 20 anions, which in oxides usually puts it 0.2 to 0.7 eV under the highest, and with nitrogen can put it further. Its conduction edge passes over up to as many empty levels that are spread over fewer than ten atoms.", "run_times": ["r²SCAN and HSE06 on the channel in our DFT code, 2 runs (3 to 12 atoms): 10 to 58 s each on 16 vCPUs (AMD EPYC).", "melt, quench and vibrations of the glass with PET-MAD, 6 runs (100 atoms): 794 to 1,457 s each on 4 vCPUs (AMD EPYC, Intel Xeon).", "r²SCAN relaxation of the glass in our DFT code, 6 runs (100 atoms): 71 to 793 s each on 16 vCPUs (AMD EPYC, Intel Xeon).", "levels of the glass in our DFT code, once with HSE06 and twice with dielectric-dependent PBE0, 6 runs (100 atoms): 268 to 374 s each on 16 vCPUs (AMD EPYC, Intel Xeon).", "melt and quench of the film with PET-MAD, 16 runs (127 atoms): 957 to 2,877 s each on 4 vCPUs (AMD EPYC, Intel Xeon).", "relaxation of the sheet on the film with PET-MAD and D3, 16 runs (163 atoms): 253 to 617 s each on 4 vCPUs (AMD EPYC, Intel Xeon).", "r²SCAN+rVV10 relaxation of the stack in our DFT code, 16 runs (163 atoms): 69 to 204 s each on 16 vCPUs (AMD EPYC, Intel Xeon)."]}